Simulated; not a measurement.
{"formula": "PdAlCrO6", "space_group": "P4_2nm", "property": "phonon spectrum", "method": {"name": "harmonic phonons by finite displacements in r²SCAN", "program": "The DFT code for the forces and phonopy 4.13 for the interpolation, with our own scripts for the force constants and sums", "known_error": "In our tests of r²SCAN on magnetic insulators, mostly with a U, the highest optical frequency at Γ, without any longitudinal shift, was typically 1% from the measured one and at worst 35% (17 crystals), and the entropy, which lacks the spins' part, up to 22% too low (4)."}, "notes": ["The force constants are from frozen waves at 6 distinct wavevectors, on a superlattice that is at least 8 Å across.", "On a superlattice under 10 Å across the displacements may be off by 5% or more, since it has few of the long waves on which they rest.", "The sums over the modes are given whether or not the crystal survives to each temperature, and leave out anharmonicity, thermal expansion and the spins' part.", "An instability between the calculated wavevectors could be missed, as could a weak one to a uniform strain.", "The Debye temperature is that of a Debye spectrum with the same mean frequency, and can lie far from the usual one, which rests on the sound waves.", "The dispersion's lines are in the reciprocal axes of the conventional cell, and run from Γ up to the wave that doubles the primitive cell. A point with * is interpolated, which is least sure for the lowest branches, and can make a real mode imaginary. On a superlattice under 10 Å across, a low mode with * can be off by half or more, as one was in our test of HfVGe. Without the LO–TO splitting, its longitudinal modes may be too low at ζ = 0, and any interpolated point is less sure.", "The remaining notes are on the crystal's structure and ground state.", "r²SCAN can choose the wrong magnetic order, or give one to a crystal that really has none."], "caution": "Some of these results are doubtful; see the notes after them.", "values": {"has_imaginary_modes": false, "highest_frequency_cm-1": 776, "optical_frequencies_at_gamma_cm-1": [154, 159, 159, 197, 197, 230, 253, 287, 287, 304, 315, 317, 317, 347, 347, 365, 365, 370, 377, 377, 381, 395, 404, 404, 418, 441, 453, 501, 501, 520, 520, 534, 546, 570, 570, 588, 597, 598, 598, 606, 606, 607, 627, 639, 651, 651, 685, 740, 745, 759, 761], "frequencies_at_zone_boundary_cm-1": {"Z": [87, 87, 101, 101, 173, 173, 197, 197, 237, 237, 258, 258, 309, 309, 317, 317, 348, 348, 353, 353, 366, 366, 379, 379, 401, 401, 433, 433, 453, 453, 497, 497, 532, 532, 562, 562, 566, 566, 601, 601, 602, 602, 608, 608, 618, 618, 645, 645, 667, 667, 743, 743, 759, 759], "M": [128, 128, 178, 178, 184, 184, 197, 197, 239, 239, 274, 274, 283, 283, 326, 326, 332, 332, 336, 336, 357, 357, 379, 379, 409, 409, 429, 429, 441, 441, 518, 518, 522, 522, 541, 541, 579, 579, 580, 580, 602, 602, 605, 605, 616, 616, 661, 661, 703, 703, 730, 730, 762, 762], "A": [139, 139, 153, 153, 208, 208, 221, 223, 258, 258, 272, 281, 287, 288, 288, 292, 309, 309, 324, 339, 351, 351, 354, 360, 410, 410, 446, 452, 452, 457, 514, 514, 515, 537, 537, 553, 568, 574, 582, 582, 607, 607, 609, 613, 614, 614, 655, 655, 703, 708, 728, 730, 760, 763], "X": [161, 161, 186, 186, 198, 198, 206, 206, 242, 242, 265, 265, 290, 290, 300, 300, 318, 318, 354, 354, 370, 370, 380, 380, 397, 397, 425, 425, 444, 444, 505, 505, 543, 543, 556, 556, 560, 560, 594, 594, 607, 607, 643, 643, 651, 651, 661, 661, 691, 691, 713, 713, 772, 772], "R": [161, 161, 184, 184, 199, 199, 222, 222, 240, 240, 276, 276, 282, 282, 312, 312, 321, 321, 336, 336, 355, 355, 363, 363, 405, 405, 418, 418, 463, 463, 503, 503, 539, 539, 551, 551, 580, 580, 601, 601, 608, 608, 638, 638, 640, 640, 662, 662, 699, 699, 710, 710, 770, 770]}, "dispersion_cm-1": {"(ζ, 0, 0)": {"ζ = 0": [0, 0, 0, 154, 159, 159, 197, 197, 230, 253, 287, 287, 304, 315, 317, 317, 347, 347, 365, 365, 370, 377, 377, 381, 395, 404, 404, 418, 441, 453, 501, 501, 520, 520, 534, 546, 570, 570, 588, 597, 598, 598, 606, 606, 607, 627, 639, 651, 651, 685, 740, 745, 759, 761], "ζ = 1/4*": [90, 115, 134, 176, 178, 186, 193, 217, 226, 250, 267, 281, 291, 299, 305, 328, 336, 344, 347, 361, 366, 372, 382, 383, 401, 403, 408, 415, 440, 457, 505, 511, 526, 529, 534, 553, 565, 576, 584, 587, 608, 611, 614, 628, 633, 635, 645, 659, 674, 679, 727, 734, 763, 772], "ζ = 1/2": [161, 161, 186, 186, 198, 198, 206, 206, 242, 242, 265, 265, 290, 290, 300, 300, 318, 318, 354, 354, 370, 370, 380, 380, 397, 397, 425, 425, 444, 444, 505, 505, 543, 543, 556, 556, 560, 560, 594, 594, 607, 607, 643, 643, 651, 651, 661, 661, 691, 691, 713, 713, 772, 772]}, "(ζ, ζ, 0)": {"ζ = 0": [0, 0, 0, 154, 159, 159, 197, 197, 230, 253, 287, 287, 304, 315, 317, 317, 347, 347, 365, 365, 370, 377, 377, 381, 395, 404, 404, 418, 441, 453, 501, 501, 520, 520, 534, 546, 570, 570, 588, 597, 598, 598, 606, 606, 607, 627, 639, 651, 651, 685, 740, 745, 759, 761], "ζ = 1/4*": [92, 122, 178, 185, 191, 196, 200, 216, 232, 247, 253, 278, 279, 299, 301, 327, 328, 334, 349, 356, 362, 369, 382, 385, 402, 407, 409, 411, 446, 458, 507, 514, 522, 528, 544, 553, 569, 576, 577, 588, 605, 609, 617, 618, 635, 650, 657, 657, 678, 685, 715, 740, 760, 776], "ζ = 1/2": [128, 128, 178, 178, 184, 184, 197, 197, 239, 239, 274, 274, 283, 283, 326, 326, 332, 332, 336, 336, 357, 357, 379, 379, 409, 409, 429, 429, 441, 441, 518, 518, 522, 522, 541, 541, 579, 579, 580, 580, 602, 602, 605, 605, 616, 616, 661, 661, 703, 703, 730, 730, 762, 762]}, "(0, 0, ζ)": {"ζ = 0": [0, 0, 0, 154, 159, 159, 197, 197, 230, 253, 287, 287, 304, 315, 317, 317, 347, 347, 365, 365, 370, 377, 377, 381, 395, 404, 404, 418, 441, 453, 501, 501, 520, 520, 534, 546, 570, 570, 588, 597, 598, 598, 606, 606, 607, 627, 639, 651, 651, 685, 740, 745, 759, 761], "ζ = 1/4*": [47, 47, 89, 136, 136, 167, 214, 214, 229, 232, 278, 278, 290, 316, 316, 321, 348, 351, 351, 362, 362, 371, 381, 381, 402, 402, 423, 424, 439, 460, 499, 499, 526, 526, 550, 561, 568, 568, 583, 601, 601, 605, 605, 606, 607, 625, 644, 648, 648, 686, 741, 744, 759, 761], "ζ = 1/2": [87, 87, 101, 101, 173, 173, 197, 197, 237, 237, 258, 258, 309, 309, 317, 317, 348, 348, 353, 353, 366, 366, 379, 379, 401, 401, 433, 433, 453, 453, 497, 497, 532, 532, 562, 562, 566, 566, 601, 601, 602, 602, 608, 608, 618, 618, 645, 645, 667, 667, 743, 743, 759, 759]}}, "density_of_states": {"bin_width_cm-1": 40, "percent_of_modes": [0, 0, 1, 3, 6, 6, 7, 7, 9, 8, 5, 4, 4, 7, 8, 10, 6, 4, 3, 3]}, "mean_frequency_cm-1": 442, "mean_frequency_by_element_cm-1": {"Pd": 275, "Al": 393, "Cr": 318, "O": 499}, "debye_temperature_of_the_mean_frequency_K": 849, "widest_gap_cm-1": 24, "branch_groups": [{"branches": 30, "range_cm-1": [0, 473], "kinetic_energy_percent": {"O": 49, "Pd": 18, "Cr": 18, "Al": 16}}, {"branches": 22, "range_cm-1": [497, 745], "kinetic_energy_percent": {"O": 89}}, {"branches": 2, "range_cm-1": [756, 776], "kinetic_energy_percent": {"O": 96}}], "zero_point_energy_meV_per_atom": 82.3, "vibrational_free_energy_meV_per_atom": {"50 K": 82, "100 K": 82, "200 K": 77, "298 K": 67, "600 K": 2, "1000 K": -138}, "vibrational_entropy_J_per_K_mol_atoms": {"50 K": 0.3, "100 K": 1.8, "200 K": 7.4, "298 K": 13.2, "600 K": 27.3, "1000 K": 39.3}, "isochoric_heat_capacity_J_per_K_mol_atoms": {"50 K": 0.8, "100 K": 4.4, "200 K": 12.2, "298 K": 17.1, "600 K": 22.5, "1000 K": 24.0}, "isochoric_specific_heat_at_298_K_J_per_g_K": 0.547, "mean_on_site_force_constant_N_per_m": {"Pd": 614, "Al": 273, "Cr": 371, "O": 262}, "rms_displacement_along_one_axis_at_298_K_Å": {"Pd": 0.045, "Al": 0.059, "Cr": 0.054, "O": 0.065}, "rms_displacement_along_one_axis_at_0_K_Å": {"Pd": 0.027, "Al": 0.043, "Cr": 0.035, "O": 0.05}, "rms_displacement_by_axis_at_298_K_Å": {"Pd": {"c": 0.043, "perpendicular to c": 0.046}, "Al": {"c": 0.054, "perpendicular to c": 0.061}, "Cr": {"c": 0.048, "perpendicular to c": 0.056}, "O": {"c": 0.058, "perpendicular to c": 0.068}}}, "structure": {"cell": {"a": 4.425, "c": 8.781}, "sites": [["Pd", "2a", 0, 0, 0], ["Al", "2a", 0, 0, 0.3319], ["Cr", "2a", 0, 0, 0.6645], ["O", "4c", 0.1863, 0.1863, 0.5001], ["O", "4c", 0.2014, 0.2014, 0.1737], ["O", "4c", 0.1974, 0.1974, 0.8233]], "relaxed_in": "r²SCAN", "starting_structure": "a calculated one from the Alexandria database"}, "ground_state": {"method": "r²SCAN", "program": "dft", "energy_above_hull_meV_per_atom": 51, "magnetic_order": "antiferromagnetic"}, "notes_on_the_results": {"notes": ["With so small a gap the electrons are smeared by 0.15 eV, as a metal's are, which can put some of them across it.", "The band gap in r²SCAN is too small for Born charges, so the LO–TO splitting is left out near Γ, and the top of each band of modes may be too low. So may the highest frequency, and any gap between the bands may be too wide or not be real.", "The zone's boundary is listed only where a wave doubles the cell. The softest mode there has 36% of its kinetic energy on Pd, 32% on O and 23% on Cr, and moves the atoms mostly perpendicular to c.", "The forces are those of its calculated antiferromagnetic order at 0 K.", "The remaining notes are on the crystal's structure and ground state.", "Without a U, the gap in r²SCAN of a compound with moments on an open d shell can be several times too narrow."]}, "run_times": {"this_property": ["r²SCAN single point, 74 runs (spin-polarised): from 24 s (18 atoms, 288 k-points) to 2.2 min (36 atoms, 144 k-points) on 16 vCPUs, summing to 92 min.", "phonopy, phonon spectrum and thermal properties from given force constants (18 atoms): 2 s on 4 vCPUs (AMD EPYC).", "phonopy, phonon density of states from given force constants (18 atoms): 2 s on 4 vCPUs (AMD EPYC).", "phonopy, phonon dispersion from given force constants (18 atoms): 2 s on 4 vCPUs (AMD EPYC).", "Together these used 25 vCPU-hours."]}}